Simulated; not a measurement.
{"title": "A matched pair for the selective deposition of HfO₂: Hf(NEtMe)₄, with no inhibitor, on Cu(111) and on SiO₂", "precursor": "Hf(NEtMe)₄ [tetrakis(ethylmethylamido)hafnium]", "series": ["Selective deposition: Hf(NEtMe)₄ [tetrakis(ethylmethylamido)hafnium], with no inhibitor, on two surfaces. The first is each member in turn, and the second is amorphous SiO₂ with 4.1 OH per nm²", "Selective deposition: each precursor, with no inhibitor, on two surfaces. The first is bare Cu(111), and the second is amorphous SiO₂ with 4.1 OH per nm²", "Selective deposition: Hf(NEtMe)₄ [tetrakis(ethylmethylamido)hafnium], with no inhibitor, on two surfaces. The first is bare Cu(111), and the second is each member in turn"], "method": "Plane-wave PAW DFT, on periodic slabs. Learned potentials quenched any glass and proposed the poses and paths, and r²SCAN+rVV10 refined the lowest, so it gives the structures, bond lengths and charges. The other functionals' energies are single points on those structures, with hybrids only where the slab has a gap. A lower pose or path may exist, and only a few sorts of first reaction were searched.", "known_errors": "Such calculations failed our test of whether they predict a measured selectivity. A kinetic rule, which we fixed beforehand, turned their energies into a call of growth on one surface, on the other, or with no selectivity. It was right for 22 of 50 published cases (44%), where always saying “no selectivity” is right for 25. Of the 25 selective cases it got 6 and had 3 backwards, and it called 9 of the other 25 selective. Where all the functionals agreed it was right for 19 of 38. On 24 further cases it got 11, as does that same guess. This tests the slabs, the energies and that rule together, and says nothing of any one energy's accuracy. The simpler comparisons of rates that are given here weren't tested themselves, and neither they nor the methods' agreement should be read as a forecast of whether or where a film grows. Each surface is one small, ideal patch, which is taken to stay as it is. A rate is that of the most reactive site that was found, however scarce, so a face with few such sites can seem as reactive as one with many. Steps, grain boundaries, dirt, later reactions, the precursor's decomposition in the gas and the growth of nuclei are left out, so a ratio of first steps' rates isn't a film's selectivity. This method's transition states missed our check against measurements: r²SCAN+rVV10 put 18 of 19, mostly of small molecules on silicon and metals, lower against the gas than experiments do, and was off by 0.38 eV on average (76% of their mean size, or 3.7 decades in a rate at 250 °C), and rev-vdW-DF2 by 0.30 eV (59%). A second check judged r²SCAN+rVV10's mean errors by pass marks that we fixed beforehand. Its measurements are mostly of small molecules, and its desorptions mostly of weakly bound ones, near 200 K. The 55 free-energy barriers to desorption from metals were 22% off, mostly too high, which passes, but is no better than guessing one value for all (rev-vdW-DF2 was 30% off, mostly too low, and misses). Without Au and Ag r²SCAN+rVV10's error is 32%, which would miss. The 31 on bare oxides and graphite were 18% off, which passes (rev-vdW-DF2 was 29% off, and misses). The 20 prefactors of desorption were 1.5 decades off, mostly too high, which only just passes, but is no better than guessing one value for all. The 16 free-energy barriers to a first reaction on metals were 26% off, mostly too low, which misses (rev-vdW-DF2 was 26% off, mostly too low, and misses). The 14 free-energy barriers to a layer's decomposition on metals were 51% off, mostly too high, which misses, and is no better than guessing one value for all (rev-vdW-DF2 was 50% off, and misses). The worst was four times too high, in a perfect layer that left its fragments no free site, and 3 more layers gave no value. The 10 chances that a precursor reacts at a collision were 4.2 decades off, too high in 8, which misses, and is no better than guessing one value for all (rev-vdW-DF2 was 4.0 decades off, too high in 8, and misses). About half of those references are our estimates from the dose that saturates a face, whereas the calculation is for its best site. The 12 chances that H₂ or CH₄ reacts at a collision with a metal were 1.6 decades off, too high in 12, which passes (rev-vdW-DF2 was 1.0 decades off, too high in 10, and passes). The 43 full layers' densities were 27% off, which misses. On metals the outcome was right for 42 of 43 molecules that react on heating, and 18 of 27 that leave whole, which misses. Another 5 of its slowest cases hadn't ended. No rate was checked for a precursor of Mo, Ru or Hf, on a native oxide, or for any precursor on a layer. The SiO₂ slab isn't in its lowest form. The values here count from the slab as it was prepared, unless they say otherwise.", "definitions": "Energies are electronic ones, in eV, with no zero-point term. A binding energy, a top and a reaction energy count from the surface and the molecule apart, and are negative where they lie lower. A reaction's top is its highest saddle, or what stands in for one, and its products may lie higher still. Its barrier is that top above the whole molecule's bound state, as it's given. No barrier was searched between that state and the gas or a path's start, so the desorption barrier is taken as the binding's size. A reaction's values are those of the site where its path was followed, and its product may lie lower at another. A table of the fastest reaction's rates takes each method's own fastest at each temperature. A star marks what is bound to the surface, and ·H a molecule or ligand that has taken up a hydrogen.", "rates": {"about": "Rates are by transition-state theory, from each named method's energies on r²SCAN+rVV10's structures, with a value for each temperature. The spread is the range of the methods' logarithms. rev-vdW-DF2 and optB88-vdW are close kin, so their agreement shows little. Gases are ideal, with their translation, rigid rotation, symmetry number and spin. Calculated vibrations are r²SCAN+rVV10's harmonic ones, of the whole molecule and of the surface's light atoms that it engages. A small imaginary one counts as real, and any under 50 cm⁻¹ is raised to that. Estimated vibrations come from a rule of ours, which turns a gas's rigid motions into soft vibrations and is fitted to calculated ones, so their prefactors are only typical ones. On 919 calculated states, most of them outside that fit, it misses the free energy's thermal part by 12% on average (about 13-fold in a rate at 280 °C), and by far more with bulky ligands, so it's shifted to match a like calculated state where there is one. Every site is taken to cover 0.2 nm², to match the calculated one, to ignore its neighbours and to trap each molecule that strikes it while it's empty. Desorption follows from that by detailed balance. “At once” marks a constant over kT/h, about 10¹³ s⁻¹, where this theory fails and no spread is given. A reaction's rate is how fast an unreacted site is converted for good, if that were its only reaction. A product can fall back until its by-product leaves, or until a further step uses it up, which is assumed to take a second. Only the time that a site spends unreacted is counted, so a rate can exceed that step's. A reaction with no barrier, whose product lies below the bound molecule, is taken straight from the gas, with no wait as that molecule, so its rate is an upper limit. An H atom that splits off an arriving molecule on a metal is assumed not to return. The rate includes the wait for a molecule, so it can't exceed the collisions, and methods that all reach that limit may still differ on the barrier. Tunnelling, other conformers and a weakly bound molecule's free gliding are left out, so the spread isn't the whole error. These are single steps on an ideal face, and not rates of growth.", "celsius": [150, 250, 350], "pressures_Pa": {"precursor": 10}}, "surfaces": {"Cu(111)": {"is": "bare Cu(111)", "work_function_eV": {"r²SCAN+rVV10": 4.94}}, "SiO₂": {"is": "amorphous SiO₂ with 4.1 OH per nm²", "note": "This is one patch of 1.5 nm² of one glass, whose sites differ from each other and from other patches'. It has strained small rings, and hollows about 5 Å deep.", "slab's_band_edges_from_the_vacuum_eV": {"r²SCAN+rVV10": {"highest_filled": -8.15, "lowest_empty": -1.93}, "HSE06-D3(BJ)": {"highest_filled": -9.09, "lowest_empty": -1.75}}}}, "precursor_on_the_clean_surfaces": {"Cu(111)": {"cell": "1.48 nm², 108 atoms before the gas, 3×3 k-points and 510 eV", "whole_molecule": {"held_by": "3 bonds between its Hf and the face's Cu and 2 bonds between its N and the face's Cu", "shortest_distances_Å": {"its Hf to the face's Cu": 3.02, "its N to the face's Cu": 2.22}, "its_most_stretched_bond": "Hf–N, by 4%", "bader_charge_of_the_bound_molecule_e": 0.11, "binding_energy_eV": {"r²SCAN+rVV10": -1.93, "rev-vdW-DF2": -1.32, "optB88-vdW": -1.54, "spread": "0.61 eV (32%)"}, "vibrations": "calculated", "desorption": {"log10_prefactor_per_second_at_250_C": 21.7, "log10_rate_constant_per_second": {"r²SCAN+rVV10": [-0.3, 3.9, 6.7], "rev-vdW-DF2": [6.9, 9.7, 11.6], "optB88-vdW": [4.3, 7.7, 9.9], "spread": [7.2, 5.8, 4.9]}}}, "fastest_reaction_by_r²SCAN+rVV10_at_250_C": {"equation": "Hf(NEtMe)₄ → C₁₂H₃₁HfN₄* + H*, by C–H scission", "doubts": ["Some of these results are doubtful; see the notes after them."], "sort": "scission of one of its C–H bonds", "lengths_at_its_top_Å": {"C–H, parting": 1.64}, "bader_charge_of_the_gas's_atoms_at_its_end_e": 0.3, "barrier_eV": {"r²SCAN+rVV10": 0.6, "rev-vdW-DF2": 0.56, "optB88-vdW": 0.61, "spread": "0.05 eV (8%)"}, "top_eV": {"r²SCAN+rVV10": -1.33, "rev-vdW-DF2": -0.76, "optB88-vdW": -0.93, "spread": "0.57 eV (43%)"}, "reaction_energy_eV": {"r²SCAN+rVV10": -1.64, "rev-vdW-DF2": -1.05, "optB88-vdW": -1.23, "spread": "0.59 eV (36%)"}, "vibrations": "calculated and estimated", "log10_prefactor_per_second_at_250_C": 13.6, "notes_on_the_results": {"doubts": ["By r²SCAN+rVV10 at 250 °C its H could return within a second, so its rate holds only if that H is carried off."]}}, "log10_rate_of_the_fastest_reaction_per_site_per_second": {"r²SCAN+rVV10": [4.1, 4.1, 4.0], "rev-vdW-DF2": [4.1, 3.6, 2.6], "optB88-vdW": [4.1, 4.0, 3.7], "spread": [0.0, 0.5, 1.4]}, "other_reactions": [{"equation": "Hf(NEtMe)₄ → Hf(NEtMe)₃* + NEtMe*", "doubts": ["Some of these results are doubtful; see the notes after them."], "r²SCAN+rVV10": {"top_eV": -1.52, "reaction_energy_eV": -2.09}, "notes_on_the_results": {"doubts": ["At 250 °C its product mostly falls back.", "Its reaction energy is that of a lower form of the product, to which no way was calculated."]}}]}, "SiO₂": {"cell": "1.45 nm², 101 atoms before the gas, 1×1 k-points and 540 eV", "whole_molecule": {"held_by": "1 bond between its N and the face's Si, 1 bond between its Hf and the face's O and 1 hydrogen bond between its N and the face's H", "shortest_distances_Å": {"its N to the face's Si": 1.88, "its Hf to the face's O": 2.26, "its N to the face's H": 1.71}, "its_most_stretched_bond": "Hf–N, by 10%", "bader_charge_of_the_bound_molecule_e": 0.15, "binding_energy_eV": {"r²SCAN+rVV10": -1.71, "rev-vdW-DF2": -1.52, "optB88-vdW": -1.96, "HSE06-D3(BJ)": -1.72, "ωB97M-V": -1.78, "spread": "0.44 eV (26%)"}, "vibrations": "calculated", "desorption": {"log10_prefactor_per_second_at_250_C": 22.7, "log10_rate_constant_per_second": {"r²SCAN+rVV10": [4.2, 7.7, 10.1], "rev-vdW-DF2": [6.4, 9.5, 11.6], "optB88-vdW": [1.2, 5.3, 8.1], "HSE06-D3(BJ)": [4.0, 7.6, 10.0], "ωB97M-V": [3.2, 7.0, 9.5], "spread": [5.2, 4.2, 3.5]}}}, "fastest_reaction_by_r²SCAN+rVV10_at_250_C": {"equation": "O–H* + Hf(NEtMe)₄ → O–Hf(NEtMe)₃* + HNEtMe, with further changes of bonds", "doubts": ["Some of these results are doubtful; see the notes after them."], "sort": "exchange of its NEtMe with the face's O–H", "reaction_energy_with_the_by_product_in_the_gas_eV": {"r²SCAN+rVV10": -2.05, "rev-vdW-DF2": -2.0, "optB88-vdW": -2.23, "HSE06-D3(BJ)": -2.17, "ωB97M-V": -2.01, "spread": "0.23 eV (11%)"}, "desorption_barrier_of_the_by_product_eV": {"r²SCAN+rVV10": 1.4, "rev-vdW-DF2": 1.27, "optB88-vdW": 1.49, "HSE06-D3(BJ)": 1.35, "ωB97M-V": 1.51, "spread": "0.24 eV (17%)"}, "vibrations": "calculated", "notes_on_the_results": {"doubts": ["No barrier was found on the path to its product, so its rate is an upper limit.", "Bonds other than its own changed too, and the energies include that."]}}, "log10_rate_of_the_fastest_reaction_per_site_per_second": {"r²SCAN+rVV10": [4.1, 4.1, 4.0], "rev-vdW-DF2": [4.1, 4.1, 4.0], "optB88-vdW": [4.1, 4.1, 4.0], "HSE06-D3(BJ)": [4.1, 4.1, 4.0], "ωB97M-V": [4.1, 4.1, 4.0], "spread": [0.0, 0.0, 0.0]}}}, "comparison": {"about": "These are calculated steps on ideal slabs, and no forecast of whether or where a film grows, even where the methods agree. A rule that we built on such steps called 22 of 50 published cases of selective deposition rightly (44%), where always saying “no selectivity” gets 25. What follows comes from the same states as the rates above. The precursor's uptake is how often an empty site gains it for at least a second. Where the bound molecule stays that long, every collision is assumed to count, less any that a calculated saddle before that state turns back. Otherwise it's the collisions times the chance of its likeliest reaction that leaves its central atom there. It has a range where a product can fall back or carry that atom off, or where the whole molecule, if it ignored its neighbours, would fill most sites but leaves within a second, as the further step that uses that state up takes a second or no time. Where r²SCAN+rVV10 has a by-product leave within that second, its calculated exit is the further step, and gives no range.", "log10_of_the_precursor's_uptake_on_Cu(111)_over_that_on_SiO₂": {"r²SCAN+rVV10": [0.0, 0.0, 0.0], "rev-vdW-DF2": [0.0, -0.4, -1.5], "optB88-vdW": [0.0, 0.0, -0.3], "spread": [0.0, 0.4, 1.5]}, "at_250_C": "By r²SCAN+rVV10, on Cu(111) the precursor is taken up by reacting (Hf(NEtMe)₄ → C₁₂H₃₁HfN₄* + H*, by C–H scission), at about 10^4 s⁻¹. On Cu(111) that holds only if the H that it loses doesn't return. On SiO₂ the precursor is taken up by reacting (O–H* + Hf(NEtMe)₄ → O–Hf(NEtMe)₃* + HNEtMe, with further changes of bonds), at about 10^4 s⁻¹. On SiO₂ DFT didn't search for a barrier on the way to that path's start, so the rate may be too high. Its calculated uptake is within tenfold on the two by all 3 methods. It's over 1 s⁻¹ on both by all 3 methods."}, "run_times": {"about": "Measured hours of all the calculations that this pair draws on, most of which other records share. A card is a GPU.", "programs": ["dft", "dft", "PET-MAD-S 1.6.0", "dft-python", "simple-dftd3 1.7"], "r²SCAN+rVV10": {"core_hours": 1124.3}, "rev-vdW-DF2": {"core_hours": 53.65}, "optB88-vdW": {"core_hours": 48.88}, "HSE06-D3(BJ)": {"core_hours": 1.03, "card_hours": 0.02}, "ωB97M-V": {"core_hours": 5.09, "card_hours": 0.04}, "searches, and other runs": {"core_hours": 180.08, "card_hours": 0.06}}}